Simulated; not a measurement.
{"formula": "Y2Cu2O2SeS", "space_group": "P4mm", "property": "orbital make-up of the electronic states", "method": {"name": "r²SCAN, with Löwdin's projections of the states", "program": "our DFT code", "known_error": "In our tests on 61 crystals, our DFT code and VASP agreed within 0.05 eV on a centre and 1 point on a share nine times in ten, but another choice of orbitals often changes a share by 10 to 60% of itself, and typically moves a centre by 0.1 eV, or by 0.3 for an early metal's d and 0.7 for a metal's p."}, "notes": ["Our DFT code projects the states on free atoms' orbitals, made orthogonal by Löwdin's method, and our own script averages over energy, so counts and shares are approximate.", "A shell's centre is the mean energy of the middle 80% of its filled states, over all its element's atoms, and its marks are the means around their 10% and 90% points. Its count includes its share of the bonds, so a formally empty shell has one too.", "What a shell has below the lowest energy that is counted, as in the 2s bands of N, O and F, is left out, so its count can be short.", "Energies are from the valence-band top, and states are counted down to −12 eV. A shell may have gaps between its marks, so its centre is a mean and needn't be a level. Weight in a distant band can pull a mark far out, and the centre too.", "The shares of the highest filled and the lowest empty state are means over any states that are degenerate with them. Those within 0.3 eV can differ, since a flatter band nearby can outweigh that state.", "The d shell of Y is wide enough to take in part of the neighbours' states, so its weight in the filled states can be too high.", "These states are calculated without spin–orbit coupling, which would split Se 4p.", "The remaining notes are on the crystal's structure and ground state.", "r²SCAN puts Cu's and Ag's filled d levels too high, so such a compound's gap is typically 0.6 to 1.1 eV too narrow, and can close."], "caution": "Some of these results are doubtful; see the notes after them.", "values": {"filled_shells": {"Y 4d": {"electrons_per_atom": 1.3, "centre_eV": -4.34, "lower_mark_eV": -5.7, "upper_mark_eV": -2.0}, "Cu 3d": {"electrons_per_atom": 9.8, "centre_eV": -2.14, "lower_mark_eV": -3.9, "upper_mark_eV": -0.8}, "O 2p": {"electrons_per_atom": 4.9, "centre_eV": -3.96, "lower_mark_eV": -5.2, "upper_mark_eV": -2.7}, "Se 4p": {"electrons_per_atom": 4.9, "centre_eV": -3.4, "lower_mark_eV": -5.6, "upper_mark_eV": -0.6}, "S 3p": {"electrons_per_atom": 4.9, "centre_eV": -4.16, "lower_mark_eV": -6.1, "upper_mark_eV": -0.7}}, "shares_within_0.3_eV_of_the_valence_band_top_percent": {"Cu 3d": 43, "Se 4p": 28, "S 3p": 21, "Y 4d": 3, "O 2p": 2, "the rest": 2}, "shares_within_0.3_eV_of_the_conduction_band_bottom_percent": {"S 3p": 11, "Y 4d": 11, "Se 4p": 5, "Cu 3d": 3, "O 2p": 1, "the rest": 69}, "shares_of_the_highest_filled_state_percent": {"Cu 3d": 40, "Se 4p": 31, "S 3p": 22, "O 2p": 4, "Y 4d": 2, "the rest": 1}, "shares_of_the_lowest_empty_state_percent": {"S 3p": 9, "Y 4d": 8, "Se 4p": 4, "Cu 3d": 3, "the rest": 76}}, "structure": {"cell": {"a": 3.842, "c": 8.544}, "sites": [["Y", "1a", 0, 0, 0], ["Y", "1b", 0.5, 0.5, 0.2635], ["Cu", "2c", 0.5, 0, 0.6544], ["O", "2c", 0.5, 0, 0.1316], ["Se", "1a", 0, 0, 0.46], ["S", "1b", 0.5, 0.5, 0.8146]], "relaxed_in": "r²SCAN", "starting_structure": "a calculated one from the Open Quantum Materials Database"}, "ground_state": {"method": "r²SCAN", "program": "our DFT code", "energy_above_hull_meV_per_atom": 42, "magnetic_order": "none"}, "notes_on_the_results": {"notes": ["The rest of the states lies in shells that aren't named, such as most elements' outer s, or in no orbital, as between the atoms. At the conduction-band bottom it is so large that the named shells are a poor description. Most metals' empty p shells aren't projected on, so their neighbours' counts and shares take in part of that weight."]}, "run_times": {"this_property": ["Our DFT code, r²SCAN single point with density of states (8 atoms, 147 k-points, 1,575-point k-mesh for the density of states): 15 s on 16 vCPUs (AMD EPYC)."]}}